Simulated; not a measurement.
{"formula": "K3OBr", "space_group": "Pm-3m", "property": "dielectric response", "method": {"name": "r²SCAN perturbation theory for the field, and r²SCAN+rVV10 finite displacements for the vibrations, at 0 K", "program": "dft", "known_error": "In our tests against measurements, in r²SCAN, electronic permittivities of main-group and closed-shell compounds were typically 4% too high (65 crystals), and static ones under 20 were 4% off (85, mostly measured at room temperature)."}, "notes": ["In our tests on crystals that have gaps under 1.5 eV and no Pb or Bi, the electronic permittivity was up to 40% off.", "The indices and the reflectance, at normal incidence, hold well below the gap and above the vibrations, and the polarisability is by Clausius and Mossotti's relation.", "Tensors have x along a and y in the plane of a and b, and a Born tensor is that of the atom at its site's listed position, with a row for each direction of the field.", "The listed frequencies are harmonic, at Γ and transverse, with each degenerate set given once. Stability away from Γ wasn't calculated.", "The remaining notes are on the crystal's structure and ground state.", "The gap in r²SCAN+rVV10 is typically 20 to 30% too narrow, by our tests."], "caution": "Some of these results are doubtful; see the notes after them.", "values": {"static_permittivity": 10.8, "electronic_permittivity": 2.71, "ionic_permittivity": 8.11, "refractive_index": 1.65, "principal_refractive_indices": [1.647, 1.647, 1.647], "birefringence": 0.0, "reflectance_below_the_gap": 0.06, "electronic_polarisability_Å3_per_formula_unit": 11.9, "static_permittivity_tensor": [[10.8, 0, 0], [0, 10.8, 0], [0, 0, 10.8]], "electronic_permittivity_tensor": [[2.71, 0, 0], [0, 2.71, 0], [0, 0, 2.71]], "born_charges_e": [{"site": "K", "mean": 1.13, "tensor": [[1.22, 0, 0], [0, 1.09, 0], [0, 0, 1.09]]}, {"site": "O", "mean": -2.23}, {"site": "Br", "mean": -1.16}], "infrared_active_frequencies_cm-1": [63, 127, 270], "permittivity_that_each_adds": [5.0, 1.62, 1.48], "other_optical_frequencies_cm-1": [51], "highest_polar_longitudinal_frequency_cm-1": 346}, "structure": {"cell": {"a": 5.149}, "sites": [["K", "3c", 0, 0.5, 0.5], ["O", "1b", 0.5, 0.5, 0.5], ["Br", "1a", 0, 0, 0]], "relaxed_in": "r²SCAN+rVV10", "starting_structure": "a calculated one from the Materials Project"}, "ground_state": {"method": "r²SCAN+rVV10", "program": "dft", "energy_above_hull_meV_per_atom": 3, "magnetic_order": "none"}, "notes_on_the_results": {"notes": ["The least direct gap is only 1.32 eV in r²SCAN+rVV10, whose gaps are usually too narrow, so the electronic permittivity and the figures that grow with it may be too large. In our tests r²SCAN's ε∞ was 7% above measurement in GaAs, but 29% in Cu₂O, whose band edge has d states.", "Of the 8.11 that the ions add to the mean permittivity, 5.00 comes from the vibration at 63 cm⁻¹ (kinetic energy 60% Br and 39% K), 1.62 from that at 127 cm⁻¹ (72% K and 26% O) and 1.48 from that at 270 cm⁻¹ (66% O and 34% K). The polar vibrations' mean frequency, weighted by what each adds and taken over inverse squares, is 77 cm⁻¹.", "The lowest optical vibration's kinetic energy is 100% K, and the highest one's 66% O and 34% K.", "The structure's symmetry forbids piezoelectricity."]}, "run_times": {"this_property": ["r²SCAN+rVV10 finite-difference Γ-point phonons with their ground state, 2 runs (5 atoms): 11 s (256 k-points) and 20 s (686 k-points) on 16 vCPUs (AMD EPYC).", "r²SCAN DFPT permittivity and Born charges with their ground state (5 atoms, 256 k-points, further k-points of its own for the field's response): 19 s on 4 vCPUs (AMD EPYC).", "Together these used 9.5 vCPU-minutes."]}}